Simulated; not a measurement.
{"formula": "C6H22N4OS3Sn", "space_group": "P-1", "property": "band gap under pressure", "method": {"name": "r²SCAN+rVV10, from cells of slightly less and more volume with the shape and atoms relaxed, at 0 K", "program": "dft", "known_error": "In our tests of r²SCAN on nine mostly stiff crystals without moments, the gap's dE/d ln V was on average 1.0 eV from the measured one and its dE/dP 7 meV per GPa, though a soft crystal's error per GPa can be many times that."}, "notes": ["Its molecules, chains or layers are only weakly bound to one another, so the modulus, and any slope per GPa, is rough.", "The slopes leave out spin–orbit coupling, which can change them.", "The remaining notes are on the crystal's structure and ground state.", "In a crystal of molecules, the gap in r²SCAN+rVV10 was typically 35 to 45% narrower than by G₀W₀ in our tests."], "caution": "Some of these results are doubtful; see the notes after them.", "values": {"gap_slope_with_pressure_meV_per_GPa": null, "gap_slope_with_log_volume_eV": null, "least_direct_gap_slope_with_log_volume_eV": 0.05, "hydrostatic_bulk_modulus_GPa": 18.7}, "structure": {"cell": {"a": 7.637, "b": 9.603, "c": 10.702, "alpha": 90.39, "beta": 75.17, "gamma": 68.94}, "sites": [["N", "2i", 0.0072, 0.0379, 0.2029], ["N", "2i", 0.1085, 0.4642, 0.1786], ["N", "2i", 0.2031, 0.6416, 0.6902], ["N", "2i", 0.4134, 0.5668, 0.1503], ["H", "2i", 0.0076, 0.1212, 0.1417], ["H", "2i", 0.0011, 0.949, 0.1498], ["H", "2i", 0.0168, 0.5595, 0.1491], ["H", "2i", 0.0388, 0.7862, 0.5826], ["H", "2i", 0.0618, 0.5599, 0.3653], ["H", "2i", 0.1102, 0.3717, 0.1287], ["H", "2i", 0.1377, -0.0009, 0.2291], ["H", "2i", 0.1445, 0.3613, 0.3476], ["H", "2i", 0.1414, 0.9981, 0.6141], ["H", "2i", 0.2155, 0.5056, 0.5276], ["H", "2i", 0.2465, 0.4748, 0.1538], ["H", "2i", 0.253, 0.4135, 0.6639], ["H", "2i", 0.2929, 0.8942, 0.7073], ["H", "2i", 0.2928, 0.7385, 0.5183], ["H", "2i", 0.3424, 0.1065, 0.4325], ["H", "2i", 0.3063, 0.6018, 0.9177], ["H", "2i", 0.3469, 0.6565, 0.2205], ["H", "2i", 0.3083, 0.4375, 0.8424], ["H", "2i", 0.3892, 0.1719, 0.5463], ["H", "2i", 0.4222, 0.6158, 0.0661], ["H", "2i", 0.4512, 0.6744, 0.7155], ["H", "2i", 0.5035, 0.5007, 0.6296], ["Sn", "2i", 0.41, 0.0975, 0.8859], ["C", "2i", 0.0456, 0.4637, 0.3216], ["C", "2i", 0.1609, 0.9091, 0.6782], ["C", "2i", 0.1662, 0.5188, 0.6343], ["C", "2i", 0.1744, 0.7656, 0.6096], ["C", "2i", 0.3974, 0.5839, 0.7112], ["C", "2i", 0.3891, 0.5127, 0.8376], ["O", "2i", 0.3093, 0.2, 0.486], ["S", "2i", 0.0702, 0.2284, 0.9419], ["S", "2i", 0.3906, 0.8898, 0.3169], ["S", "2i", 0.4671, 0.8386, 0.9384]], "relaxed_in": "r²SCAN+rVV10", "starting_structure": "a measured one from the Crystallography Open Database"}, "ground_state": {"method": "r²SCAN+rVV10", "program": "dft", "energy_above_hull_meV_per_atom": 76, "band_gap_eV": 3.36, "band_gap_with_spin_orbit_eV": 3.36, "magnetic_order": "none"}, "notes_on_the_results": {"notes": ["With 2% less and more volume (steps of 0.02 in ln V), and the shape and atoms relaxed, the pressure changes by +0.40 and −0.35 GPa, which is a bulk modulus of 18.7 GPa. Each 1% of volume changes a by 0.36%, b by 0.23% and c by 0.38%, and the angles too.", "The r²SCAN+rVV10 gap changes by −15 meV when squeezed and by +3 meV when stretched. Those make no single slope, as the bottom of the conduction bands moves to another k-point when squeezed. The squeezed side alone gives a dE/d ln V of 0.76 eV and the stretched side 0.17, and neither counts as a result.", "The least direct gap changes by −3 meV when squeezed and by −1 meV when stretched, so its dE/d ln V is 0.05 eV and its dE/dP is −2.9 meV per GPa. The two sides differ, so that slope is rough.", "A slope of under 1 eV in the volume is within the method's error, so even its sign is unsure."]}, "run_times": {"this_property": ["r²SCAN+rVV10 relaxation in a fixed cell, 11 runs (74 atoms, 60 k-points): from 39 s (6 steps) to 6.9 min (9 steps) on 16 vCPUs, summing to 22 min.", "r²SCAN+rVV10 single point with band energies, 3 runs (74 atoms): from 15 s (18 k-points, bands at 38 k-points) to 28 s (18 k-points, bands at 39 k-points) on 16 vCPUs (Intel Xeon), summing to 64 s.", "Together these used 6.1 vCPU-hours."]}}